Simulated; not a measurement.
{"formula": "Nb2Ru3Pt3", "space_group": "Pmmm", "property": "optical response and colour of a metal", "method": {"name": "r²SCAN", "program": "dft", "known_error": "In our tests on 21 metals, its reflectance near 633 nm missed the measured one by 4 percentage points in the median, but by 19 to 28 in copper, TiN and AuAl₂, and in an earlier test by 38 in VN."}, "notes": ["The spectrum is that of independent particles, without local fields or spin–orbit coupling. The free electrons' damping isn't calculated, but taken as 0.1 eV. The transitions between bands are smeared by 0.1 eV, and their lifetimes, which would smooth peaks and dips, are left out.", "A reflectance is a flat surface's at normal incidence, and the colour is that of its mirror reflection in daylight. They and ε are means over polarisations. The film is free-standing and has that mean ε, and the sunlight is AM1.5G. The sphere is far smaller than the wavelength, and a value for a range is a mean over photon energy.", "The lowest plasmon is taken as the first energy at which ε₁ rises through zero with an ε₂ under 2, or under 5 if that zero is sharp. The strongest peak of energy loss can lie far higher. Over 8 eV ε₁ often grazes zero, so the plasmon can be many eV wide, and another zero could have counted. Its energy hasn't been tested against measurement."], "values": {"unscreened_plasma_energy_of_free_electrons_eV": 5.03, "least_unscreened_plasma_energy_over_polarisations_eV": 4.14, "polarisation_of_plasmon_and_onset": "along b", "lowest_plasmon_eV": 13.03, "interband_onset_eV": null, "reflectance_percent": {"450 nm": 65, "550 nm": 64, "633 nm": 65, "650 nm": 65}, "permittivity_at_633_nm": {"ε1": 6.3, "ε2": 49}, "interband_ε2": {"0.5 eV": 44, "0.75 eV": 37, "1 eV": 37, "1.25 eV": 35, "1.5 eV": 43, "2 eV": 47, "3 eV": 33, "5 eV": 9.3}, "colour_CIELAB": {"L*": 84, "a*": 0, "b*": -1, "C*": 1}, "sunlight_absorbed_by_an_opaque_piece_percent": 36, "daylight_through_a_10_nm_film_percent": 8, "width_of_hyperbolic_range_eV": 0.0, "absorption_of_a_small_sphere_in_water_um2_per_um3": {"400 to 700 nm": 6.5, "700 to 1350 nm": 2.7}, "mean_interband_ε2_from_800_to_2500_nm": 38}, "structure": {"cell": {"a": 3.904, "b": 3.987, "c": 7.674}, "sites": [["Nb", "2q", 0, 0, 0.2426], ["Ru", "1b", 0.5, 0, 0], ["Ru", "1d", 0.5, 0, 0.5], ["Ru", "1e", 0, 0.5, 0], ["Pt", "1g", 0, 0.5, 0.5], ["Pt", "2t", 0.5, 0.5, 0.249]], "relaxed_in": "r²SCAN", "starting_structure": "a calculated one from the Alexandria database"}, "ground_state": {"method": "r²SCAN", "program": "dft", "energy_above_hull_meV_per_atom": 0, "magnetic_order": "none"}, "notes_on_the_results": {"notes": ["The free electrons' plasma energy is 5.03 eV (5.2 along a, 5.7 along b and 4.1 along c). The plasmon is given for light polarised along b, where the crystal conducts best. That polarisation's ε₁ first rises through zero at 1.22 eV, but with an ε₂ of 32 that is too damped to count as a plasmon. The lowest zero that is sharp, or has little loss, is the plasmon at 13.03 eV.", "Up to 8 eV, the mean ε₂ of the transitions between bands has a local peak of 51 at 1.8 eV. For light polarised along b, the ε₂ of the transitions between bands is already over 1 at 0.3 eV, the lowest energy that is looked at, so no onset is given. A clear window, in which it stays under 1 just above the plasmon, is looked for only where the plasmon lies under 5 eV.", "At 633 nm, depending on the polarisation, it reflects 66% along a, 59% along b and 69% along c, a contrast of 10 points.", "The absorption of a small sphere of it in water has no strong, clear peak between 0.5 and 5 eV, but rises to 41 μm² per μm³ by 5 eV. The sphere's plasmon needs ε₁ near −3.5 and a small ε₂.", "From 2.32 eV to 2.95 eV, ε₁ is negative for one polarisation and positive for another, and that is the widest of several such stretches. But to count as hyperbolic it has to be larger in size than ε₂ in both, and no such range is 0.05 eV wide. Within that stretch it comes nearest at 2.52 eV, where ε is −3.8 + 43i along a, 4.4 + 34i along b and −5.9 + 46i along c."]}, "run_times": {"this_property": ["r²SCAN single point with independent-particle optics (8 atoms, 486 k-points, 143 bands, k·p interpolation between the k-points): 2.5 min on 4 vCPUs (AMD EPYC)."]}}